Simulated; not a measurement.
{"title": "GeH₄(g) → GeH₃* + H*, at the two atoms of one dimer (bare Si and bare Si) on Si₀.₂₅Ge₀.₇₅(001)-2×1", "sort": "dissociative adsorption", "process": "epitaxy on Si₀.₂₅Ge₀.₇₅ from the vapour, or its doping, pretreatment or contamination", "equation": "GeH₄(g) → GeH₃* + H*", "surface": "Si₀.₂₅Ge₀.₇₅(001)-2×1: rows of dimers, eight to a cell. It is clean. The site is the two atoms of one dimer (Si and Si), which are bare. In the equation, * marks a group on the surface.", "molecules": ["germane"], "series": [{"series": "dissociative adsorption, as the crystal changes (reaction: GeH₄(g) → GeH₃* + H*; face: (001)-2×1; cover of the other sites: none; site: the two atoms of one dimer)", "what_changes": "the crystal", "here": "Si₀.₂₅Ge₀.₇₅, at the two atoms of one dimer (bare Si and bare Si)"}, {"series": "dissociative adsorption, as the reaction changes (crystal: Si₀.₂₅Ge₀.₇₅; face: (001)-2×1; cover of the other sites: none; at the two atoms of one dimer (bare Si and bare Si))", "what_changes": "the reaction", "here": "GeH₄(g) → GeH₃* + H*"}, {"series": "dissociative adsorption, as the strain changes (reaction: GeH₄(g) → GeH₃* + H*; crystal: Si₀.₂₅Ge₀.₇₅; face: (001)-2×1; cover of the other sites: none; at the two atoms of one dimer (bare Si and bare Si))", "what_changes": "the strain", "here": "none"}], "method": {"slab": "The slab has 7 atomic layers, and was built at the weighted mean of the r²SCAN+rVV10 lattice constants of Si and Ge. Its atoms are in one fixed random arrangement, apart from the site's, and other arrangements would give other values. Its lowest two layers are held, as is the underside's ending of H. The top's reconstruction and cover were chosen, and weren't tested against others. For this record DFT relaxed all but the 64 held atoms of the slab's 144 (Ge₈₃Si₂₉H₃₂), in a periodic cell of 15.84 by 15.84 Å at 90° (2.51 nm²) that is 25 Å high.", "dft": "Plane-wave PAW DFT in our DFT code, with a cutoff of 510 eV (around which the plane waves fade out), the single k-point (0.25, 0.25), Gaussian smearing of 0.02 eV and a dipole correction. Each gas is one molecule in a box, at the same cutoff. Structures were converged on r²SCAN+rVV10's own forces, to 0.03 eV/Å unless a doubt says otherwise, by our optimiser, in which a learned potential only chooses the next point. Each energy is then a single point with a search for lower electronic states, magnetic ones included. The values in HSE06-D3(BJ), rev-vdW-DF2 and RPBE are such single points on r²SCAN+rVV10's structures, and not those methods' own minima or saddles. RPBE has no dispersion term, so can put a state that dispersion binds, as it does a large adsorbed molecule, far too high.", "search": "Paths were searched with the potential PET-MAD (PET-MAD-S 1.6, learned from r²SCAN without spin), with D3(BJ) added. From 2 choices of reacting atoms it relaxed 194 poses with the bonds half made, tried to climb from 9 of them to saddles, and drove the bonds from 20 other starts, and found 14 paths, repeats included. Some of those tries were on this slab with its other bare atoms of group IV capped by H, since the potential can let them catch the fragments. A saddle from there was only a first guess on the bare slab. One of the lowest paths was then tried in DFT. Each saddle has a negative curvature in DFT, and was followed down on both sides. A lower path, or another reaction altogether, may exist. Any barrier between the gas and the path's start wasn't searched for in DFT.", "zero_point_terms": "They are harmonic, from the vibrations of 11 atoms at and around the reacting bonds, with all the others held. Each is for r²SCAN+rVV10's own states, and needn't suit a method whose value is between others.", "warnings": "The optimiser's points go through the program's interface for dynamics, which can warn of a trajectory's energy whenever the search jumps to an unrelated structure. A real change of electronic state at a given structure shows against its single point, and is then listed as a doubt."}, "known_errors": ["This sort of step missed our check against measurements. Against 3 measured activation energies of hydrides' and HCl's sticking on Si(001) and Ge(001), with zero-point terms added and the lowest of our mechanisms for each, r²SCAN+rVV10 was off by 0.33 eV on average (98% of their mean size), and too low in each. On the same structures the error was 0.26 eV (77%) in HSE06-D3(BJ), 0.21 eV (62%) in rev-vdW-DF2, 0.19 eV (57%) in RPBE. An apparent activation energy of sticking is only a rough measure of the saddle's energy from the gas.", "In 94 random steps of this kind, a second search with two to four times the tries found a path more than 0.1 eV lower, or one with no barrier, in 6, where barriers averaged 1.0 eV. Six slower ones hadn't ended, and neither search can find a mechanism that wasn't among its routes.", "On our structures, mostly of non-metals, VASP's single points repeated 133 of r²SCAN+rVV10's barriers to 0.008 eV on average (1% of their mean size), and 159 reaction energies to 0.012 eV (1%). A finer k-mesh moved such values by under 0.01 eV on average (under 1%), and by 0.17 eV at most.", "Energies are electronic ones, extrapolated to no smearing, with no zero-point, thermal or entropy terms and no spin–orbit coupling. They hold for this slab and coverage, and the slab's size wasn't varied for this case."], "reacting_bonds": {"site_and_mechanism": "GeH₃ goes to a surface Si atom and H to the other", "bonds_to_form": ["Ge145–Si12", "H146–Si11"], "bonds_to_break": ["Ge145–H146"]}, "outcome": "One saddle was found on the path.", "values": [{"quantity": "barrier", "definition": "The energy of the saddle less that of the path's start.", "eV": {"r²SCAN+rVV10": 0.32, "HSE06-D3(BJ)": 0.34, "rev-vdW-DF2": 0.37, "RPBE": 0.37}, "agreement": "The slab's 3 methods with dispersion span 0.05 eV, or 16% of r²SCAN+rVV10's value.", "zero_point_term_to_add_eV": {"r²SCAN+rVV10": -0.03}}, {"quantity": "saddle's energy from the gas", "definition": "The energy of the saddle less that of the reactants apart. It's negative where the saddle lies below the gas's level.", "eV": {"r²SCAN+rVV10": -0.06, "HSE06-D3(BJ)": -0.12, "rev-vdW-DF2": 0.06, "RPBE": 0.4}, "agreement": "The slab's 3 methods with dispersion disagree on the sign, and span 0.18 eV. RPBE, without dispersion, has the opposite sign to r²SCAN+rVV10.", "zero_point_term_to_add_eV": {"r²SCAN+rVV10": 0.0}}, {"quantity": "reverse barrier", "definition": "The energy of the saddle less that of the path's end.", "eV": {"r²SCAN+rVV10": 2.29, "HSE06-D3(BJ)": 2.26, "rev-vdW-DF2": 2.11, "RPBE": 2.11}, "agreement": "The slab's 3 methods with dispersion span 0.18 eV, or 8% of r²SCAN+rVV10's value.", "zero_point_term_to_add_eV": {"r²SCAN+rVV10": -0.06}}, {"quantity": "adsorption energy", "definition": "The energy of the path's start less that of the reactants apart. It's negative where the gas binds, before it reacts. Only places near the reacting sites were searched.", "eV": {"r²SCAN+rVV10": -0.38, "HSE06-D3(BJ)": -0.45, "rev-vdW-DF2": -0.31, "RPBE": 0.03}, "agreement": "The slab's 3 methods with dispersion agree on the sign, and span 0.14 eV, or 37% of r²SCAN+rVV10's value.", "zero_point_term_to_add_eV": {"r²SCAN+rVV10": 0.02}}, {"quantity": "reaction energy", "definition": "The energy of the path's end less that of the reactants apart. It's negative where the step releases energy. The product is the minimum in which this path ends, and may not be the lowest.", "eV": {"r²SCAN+rVV10": -2.35, "HSE06-D3(BJ)": -2.38, "rev-vdW-DF2": -2.05, "RPBE": -1.71}, "agreement": "The slab's 3 methods with dispersion agree on the sign, and span 0.33 eV, or 14% of r²SCAN+rVV10's value. RPBE, without dispersion, has the same sign as r²SCAN+rVV10.", "zero_point_term_to_add_eV": {"r²SCAN+rVV10": 0.05}}], "rate_constants": {"about": "log₁₀ of rates in s⁻¹ over one saddle at one site, by harmonic transition-state theory. Each takes its method's energies, and r²SCAN+rVV10's quantum vibrations of the atoms that the zero-point terms cover, with those under 50 cm⁻¹ raised to that. The spread is that of the methods with dispersion. It isn't the whole error, since tunnelling, other paths, anharmonic motion and the other atoms' entropy are left out. None is given where a barrier is too low for the theory, or from a molecule that the method binds by under 3kT. They haven't been checked against measurements, and aren't rates of growth or etching.", "tables": [{"of": "From the gas over the saddle. It's for a free site and an ideal gas at 1 Torr, and holds while adsorbed molecules mostly desorb again. None is given where they would mostly fill the site.", "rates": [{"celsius": 300, "log10_per_second": {"r²SCAN+rVV10": 2.8, "HSE06-D3(BJ)": 3.3, "rev-vdW-DF2": 1.8, "RPBE": -1.2}, "spread_in_decades": 1.5}, {"celsius": 400, "log10_per_second": {"r²SCAN+rVV10": 2.8, "HSE06-D3(BJ)": 3.3, "rev-vdW-DF2": 2.0, "RPBE": -0.6}, "spread_in_decades": 1.3}, {"celsius": 500, "log10_per_second": {"r²SCAN+rVV10": 2.8, "HSE06-D3(BJ)": 3.2, "rev-vdW-DF2": 2.1, "RPBE": -0.1}, "spread_in_decades": 1.1}]}, {"of": "From the path's start over the saddle. The molecule can desorb instead, so this doesn't rank gases by how readily they react.", "rates": [{"celsius": 300, "log10_per_second": {"r²SCAN+rVV10": 9.5, "HSE06-D3(BJ)": 9.3, "rev-vdW-DF2": 9.0, "RPBE": null}, "spread_in_decades": 0.5}, {"celsius": 400, "log10_per_second": {"r²SCAN+rVV10": 9.9, "HSE06-D3(BJ)": 9.7, "rev-vdW-DF2": 9.5, "RPBE": null}, "spread_in_decades": 0.4}, {"celsius": 500, "log10_per_second": {"r²SCAN+rVV10": 10.1, "HSE06-D3(BJ)": 10.0, "rev-vdW-DF2": 9.8, "RPBE": null}, "spread_in_decades": 0.3}]}, {"of": "Backwards from the path's end over the saddle.", "rates": [{"celsius": 300, "log10_per_second": {"r²SCAN+rVV10": -6.9, "HSE06-D3(BJ)": -6.7, "rev-vdW-DF2": -5.3, "RPBE": -5.3}, "spread_in_decades": 1.6}, {"celsius": 400, "log10_per_second": {"r²SCAN+rVV10": -4.0, "HSE06-D3(BJ)": -3.8, "rev-vdW-DF2": -2.6, "RPBE": -2.6}, "spread_in_decades": 1.4}, {"celsius": 500, "log10_per_second": {"r²SCAN+rVV10": -1.8, "HSE06-D3(BJ)": -1.6, "rev-vdW-DF2": -0.6, "RPBE": -0.6}, "spread_in_decades": 1.2}]}]}, "notes": ["HSE06-D3(BJ)'s values are less sure, since the program warned of the surface before the step, the path's start, the saddle and the path's end (dispersion reference change)."], "states": {"about": "All of these are r²SCAN+rVV10's, unless a key names another method. An atom's number is its place in the cell, and a bonded neighbour is any atom within about 1.3 times the sum of the covalent radii, which at a saddle can be a mere contact. Energies count from the surface before the step, with any arriving gas far away. An imaginary wavenumber is from DFT's curvature along a direction that the optimiser's model gave, so its size is a lower limit. Stiff vibrations are the harmonic ones above 1300 cm⁻¹, of the atoms around the reacting bonds alone. Bader's charges are left out where their basins were doubtful, and on a slab with covalent bonds between like atoms, where their signs can mislead. Löwdin's are on another scale, and are too positive by the electrons that their orbitals miss, as their mean shows. A slab's gap and edges are those of the whole thin slab at its k-points, surface states and underside included, so they aren't the material's own. Those points omit Γ, so they can overstate even the slab's gap, and serve only to compare states. Where a molecule has no bound empty level, its LUMO is a state of its box. The dipole is the whole cell's, and is positive where its positive end is on top.", "in_order": [{"state": "the surface before the step", "is": "a minimum", "bonded_neighbours_Å": {"Si11": "Si12 2.33, Ge23 2.38, Ge27 2.40", "Si12": "Si11 2.33, Ge24 2.43, Ge28 2.43"}, "loewdin_charges_e": {"Si11": 0.25, "Si12": -0.07, "mean of all atoms": 0.03}, "gap_eV": {"r²SCAN+rVV10": 0.64, "HSE06-D3(BJ)": 1.0}, "band_edges_from_the_vacuum_eV": {"r²SCAN+rVV10": {"highest_filled": -5.18, "lowest_empty": -4.54}, "HSE06-D3(BJ)": {"highest_filled": -5.29, "lowest_empty": -4.29}}, "dipole_e_Å": -0.2}, {"state": "the arriving gas", "is": "a molecule of GeH₄", "lengths_Å": {"Ge145–H146": 1.52}, "stiff_vibrations_per_cm": [2165, 2175, 2176, 2176], "bonded_neighbours_Å": {"Ge145": "H146 1.52, H149 1.52, H148 1.52, H147 1.52", "H146": "Ge145 1.52"}, "loewdin_charges_e": {"Ge145": 0.39, "H146": -0.04, "mean of all atoms": 0.04}, "homo_lumo_gap_eV": {"r²SCAN+rVV10": 8.5, "HSE06-D3(BJ)": 8.66}}, {"state": "the path's start", "is": "a minimum", "energy_eV": -0.38, "lengths_Å": {"Ge145–Si12": 3.76, "H146–Si11": 1.8, "Ge145–H146": 1.6}, "stiff_vibrations_per_cm": [1752, 2154, 2202, 2219], "bonded_neighbours_Å": {"Si11": "H146 1.80, Si12 2.40, Ge23 2.41, Ge27 2.42", "Si12": "Si11 2.40, Ge28 2.44, Ge24 2.44", "Ge145": "H149 1.51, H148 1.51, H147 1.52, H146 1.60", "H146": "Ge145 1.60, Si11 1.80"}, "loewdin_charges_e": {"Si11": 0.26, "Si12": -0.14, "Ge145": 0.51, "H146": -0.06, "mean of all atoms": 0.03}, "gap_eV": {"r²SCAN+rVV10": 0.68, "HSE06-D3(BJ)": 1.05}, "dipole_e_Å": 0.21}, {"state": "the saddle", "is": "a saddle", "energy_eV": -0.06, "lengths_Å": {"Ge145–Si12": 2.96, "H146–Si11": 1.61, "Ge145–H146": 1.8}, "angles_deg": {"H146–Ge145–Si12": 74, "Ge145–H146–Si11": 124}, "imaginary_wavenumber_per_cm": 223, "stiff_vibrations_per_cm": [1651, 2069, 2140, 2183], "bonded_neighbours_Å": {"Si11": "H146 1.61, Si12 2.40, Ge23 2.41, Ge27 2.42", "Si12": "Si11 2.40, Ge28 2.42, Ge24 2.43, Ge145 2.96", "Ge145": "H148 1.52, H149 1.52, H147 1.54, H146 1.80, Si12 2.96", "H146": "Si11 1.61, Ge145 1.80"}, "loewdin_charges_e": {"Si11": 0.24, "Si12": -0.13, "Ge145": 0.49, "H146": -0.05, "mean of all atoms": 0.03}, "gap_eV": {"r²SCAN+rVV10": 0.68, "HSE06-D3(BJ)": 1.04}, "dipole_e_Å": 0.12}, {"state": "the path's end", "is": "a minimum", "energy_eV": -2.35, "lengths_Å": {"Ge145–Si12": 2.37, "H146–Si11": 1.49, "Ge145–H146": 3.96}, "stiff_vibrations_per_cm": [2108, 2127, 2136, 2153], "bonded_neighbours_Å": {"Si11": "H146 1.49, Si12 2.40, Ge23 2.42, Ge27 2.42", "Si12": "Ge145 2.37, Ge28 2.40, Ge24 2.40, Si11 2.40", "Ge145": "H147 1.53, H148 1.53, H149 1.53, Si12 2.37", "H146": "Si11 1.49"}, "loewdin_charges_e": {"Si11": 0.19, "Si12": 0.1, "Ge145": 0.26, "H146": -0.04, "mean of all atoms": 0.03}, "gap_eV": {"r²SCAN+rVV10": 0.72, "HSE06-D3(BJ)": 1.07}, "dipole_e_Å": -0.13}]}, "structures": {"about": "Positions in Å of the reacting groups and the atoms that hold them, with the vacuum along +z. The slab is periodic in its plane, so two bonded atoms may be printed a cell apart. The minima and saddles are r²SCAN+rVV10's.", "the path's start": "Si11 8.91 7.96 14.92; Si12 11.21 7.97 15.59; Ge23 8.06 5.85 14.11; Ge24 11.81 6.11 14.12; Ge27 8.08 10.04 14.00; Ge28 11.75 9.77 14.03; Ge145 8.34 8.06 18.01; H146 7.96 8.06 16.45; H147 6.97 8.12 18.66; H148 9.06 6.75 18.25; H149 9.19 9.29 18.23", "the saddle": "Si11 8.81 7.96 14.99; Si12 11.17 7.96 15.46; Ge23 8.04 5.84 14.11; Ge24 11.82 6.07 14.10; Ge27 8.07 10.03 14.00; Ge28 11.77 9.80 14.01; Ge145 9.50 7.96 17.91; H146 8.35 8.04 16.53; H147 8.17 8.05 18.68; H148 10.08 6.57 18.12; H149 10.34 9.16 18.30", "the path's end": "Si11 8.67 7.96 15.24; Si12 11.08 7.95 15.25; Ge23 8.06 5.90 14.13; Ge24 11.81 6.00 14.05; Ge27 8.09 9.98 14.03; Ge28 11.76 9.86 13.97; Ge145 12.10 8.01 17.39; H146 8.21 8.01 16.66; H147 11.70 9.26 18.16; H148 11.71 6.78 18.21; H149 13.62 8.01 17.21"}, "run_times": ["relaxations with the learned potential PET-MAD and D3(BJ) (144 atoms): 37 s on 8 vCPUs (AMD EPYC).", "r²SCAN+rVV10 relaxation in our DFT code, with the learned potential PET-MAD choosing the steps, 4 runs (144 to 149 atoms): 95 to 248 s each on 16 vCPUs (AMD EPYC, Intel Xeon).", "r²SCAN+rVV10 single point in our DFT code, with a search for lower electronic states, 7 runs (144 to 149 atoms): 328 to 802 s each on 16 vCPUs (AMD EPYC, Intel Xeon).", "search for the step's paths with the learned potential PET-MAD and D3(BJ), 2 runs (149 to 163 atoms): 3,126 to 3,621 s each on 16 vCPUs (AMD EPYC).", "r²SCAN+rVV10 relaxation of a molecule in our DFT code, with the learned potential PET-MAD choosing the steps (5 atoms): 18 s on 8 vCPUs (AMD EPYC).", "r²SCAN+rVV10 single point of a molecule in our DFT code, with a search for lower electronic states (5 atoms): 19 s on 8 vCPUs (AMD EPYC).", "r²SCAN+rVV10 search for saddles and their ends in our DFT code, with the learned potential PET-MAD choosing the steps (149 atoms): 1,256 s on 16 vCPUs (AMD EPYC).", "rev-vdW-DF2 single point of a molecule in our DFT code, with a search for lower electronic states (5 atoms): 11 s on 8 vCPUs (AMD EPYC).", "RPBE single point of a molecule in our DFT code, with a search for lower electronic states (5 atoms): 6 s on 8 vCPUs (AMD EPYC).", "HSE06-D3(BJ) single point of a molecule in our DFT code, with a search for lower electronic states (5 atoms): 16 s on 8 vCPUs (AMD EPYC).", "rev-vdW-DF2 single point in our DFT code, with a search for lower electronic states (144 atoms): 201 s on 16 vCPUs (AMD EPYC).", "RPBE single point in our DFT code, with a search for lower electronic states (144 atoms): 205 s on 16 vCPUs (AMD EPYC).", "HSE06-D3(BJ) single point in our DFT code, with a search for lower electronic states (144 atoms): 32 s on one H200.", "rev-vdW-DF2 single points on 3 structures in our DFT code, with a search for lower electronic states (149 atoms): 827 s on 16 vCPUs (Intel Xeon).", "RPBE single points on 3 structures in our DFT code, with a search for lower electronic states (149 atoms): 476 s on 16 vCPUs (AMD EPYC).", "HSE06-D3(BJ) single points on 3 structures in our DFT code, with a search for lower electronic states (149 atoms): 90 s on one H200.", "r²SCAN+rVV10 force constants by finite differences in our DFT code, 4 runs (144 to 149 atoms): 1,011 to 2,067 s each on 16 vCPUs (AMD EPYC, Intel Xeon).", "r²SCAN+rVV10 force constants by finite differences in our DFT code (5 atoms): 53 s on 8 vCPUs (AMD EPYC)."]}